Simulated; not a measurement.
{"formula": "SrMnS2", "space_group": "P2_1/c", "property": "orbital make-up of the electronic states", "method": {"name": "r²SCAN, with Löwdin's projections of the states", "program": "our DFT code", "known_error": "In our tests on 61 crystals, our DFT code and VASP agreed within 0.05 eV on a centre and 1 point on a share nine times in ten, but another choice of orbitals often changes a share by 10 to 60% of itself, and typically moves a centre by 0.1 eV, or by 0.3 for an early metal's d and 0.7 for a metal's p."}, "notes": ["Our DFT code projects the states on free atoms' orbitals, made orthogonal by Löwdin's method, and our own script averages over energy, so counts and shares are approximate.", "A shell's centre is the mean energy of the middle 80% of its filled states, over all its element's atoms, and its marks are the means around their 10% and 90% points. Its count includes its share of the bonds, so a formally empty shell has one too.", "Energies are from the valence-band top, and states are counted down to −12 eV, or −17 for S 3p. A shell may have gaps between its marks, so its centre is a mean and needn't be a level. Weight in a distant band can pull a mark far out, and the centre too.", "The shares of the highest filled and the lowest empty state are means over any states that are degenerate with them. Those within 0.3 eV can differ, since a flatter band nearby can outweigh that state.", "The rest of the states lies in shells that aren't named, such as most elements' outer s, or in no orbital, as between the atoms. Most metals' empty p shells aren't projected on, so their neighbours' counts and shares take in part of that weight.", "The empty d shell of Sr is projected on for the shares, and not for the counts.", "The d shell of Sr is wide enough to take in part of the neighbours' states, so its weight in the filled states can be too high.", "The remaining notes are on the crystal's structure and ground state.", "A non-collinear magnetic order, of which none was calculated, may be lower.", "r²SCAN can choose the wrong magnetic order, or give one to a crystal that really has none."], "caution": "The crystal's structure or ground state is in some doubt; see the notes after the results.", "structure": {"cell": {"a": 7.011, "b": 7, "c": 7.938, "beta": 106.7}, "sites": [["Sr", "4e", 0.2337, 0.2258, 0.0584], ["Mn", "4e", 0.2382, 0.748, 0.3108], ["S", "4e", 0.0031, 0.0007, 0.2627], ["S", "4e", 0.4294, 0.7214, 0.6096]], "relaxed_in": "r²SCAN", "starting_structure": "a calculated one from the Alexandria database"}, "values": {"filled_shells": {"Mn 3d": {"electrons_per_atom": 5.4, "centre_eV": -2.13, "lower_mark_eV": -3.7, "upper_mark_eV": -0.4}, "S 3p": {"electrons_per_atom": 5.3, "centre_eV": -2.32, "lower_mark_eV": -4.0, "upper_mark_eV": -0.5}}, "shares_within_0.3_eV_of_the_valence_band_top_percent": {"S 3p": 54, "Mn 3d": 40, "Sr 4d": 2, "the rest": 3}, "shares_within_0.3_eV_of_the_conduction_band_bottom_percent": {"Mn 3d": 45, "Sr 4d": 40, "S 3p": 3, "the rest": 12}, "shares_of_the_highest_filled_state_percent": {"S 3p": 64, "Mn 3d": 32, "Sr 4d": 1, "the rest": 3}, "shares_of_the_lowest_empty_state_percent": {"Sr 4d": 51, "Mn 3d": 35, "S 3p": 1, "the rest": 13}}, "ground_state": {"method": "r²SCAN", "program": "our DFT code", "energy_above_hull_meV_per_atom": 31, "magnetic_order": "antiferromagnetic"}, "notes_on_the_results": {"notes": ["The remaining notes are on the crystal's structure and ground state.", "Without a U, the gap in r²SCAN of a compound with moments on an open d shell can be several times too narrow."]}, "run_times": {"this_property": ["Our DFT code, r²SCAN single point with density of states, 2 runs (32 atoms, 48 k-points, 320-point k-mesh for the density of states, spin-polarised): 3.5 to 3.7 min each on 16 vCPUs (AMD EPYC).", "Of these, the runs added for the analysis of the shells (methods run: r²SCAN) used 57 vCPU-minutes.", "Of these, the runs added for the analysis of the band edges (methods run: r²SCAN) used 59 vCPU-minutes.", "A calculation may also rest on runs that weren't added for it."]}}